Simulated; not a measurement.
{"material": "amorphous Hf₅₉Si₄₁ oxynitride with 33% N", "family": "amorphous high-κ oxides", "design": {"base": "Hf", "second": "Si", "second_percent": 41, "third": null, "third_percent": 0, "fourth": null, "fourth_percent": 0, "nitrogen": 33}, "nominal_atomic_percent": {"Hf": 21.72, "N": 20.85, "O": 42.34, "Si": 15.09}, "method": "One cell of this glass, which learned potentials quenched from the melt and DFT then relaxed. One cell's values scatter about the glass's. Springs kept the hot anions from pairing. So fast a quench leaves more disorder than a real glass has, and the composition may really crystallise or unmix. VASP then calculated the cells in r²SCAN+rVV10 at one k-point, without spin. A cell counts as relaxed if no force is over 0.15 eV/Å. A learned potential proposes how the ions follow a strain or a field, and directions in which it slides are pinned. That can leave one cell's modulus a fifth too high. The moduli are Voigt's averages, an upper bound. Neighbours are counted within 1.32 times the cation's usual distance to its three nearest anions, and their means are over the cations. The mean bond length averages each kind of bond's median. The formation energy is from the elements' crystals and molecules, whose runs had their own cutoff and k-meshes, with no correction. The electrons' responses are plain r²SCAN's. The spectrum is of independent electrons on a finer mesh, with the empty bands raised by HSE06's shift. Tauc's line is fitted where α is 30,000 to 200,000 per cm, and no gap is given where it ends well below the cells' lowest transitions. The index is at 633 nm, from ε∞ in a finite field, with that spectrum's dispersion.", "check_against_measurements": {"summary": "Against measurements on dense films and bulk glasses of oxides and oxynitrides, this method's mean error, and its root-mean-square error in a change, were: density 1% low and 5% (45 cases); Young's modulus 18% low and 21% (29 cases); index 1% high and 3% (34 cases); dielectric constant κ 3% low and 37% (76 cases); Tauc gap 13% low and 23% (31 cases, and 1 with no value). Over amorphous materials of all sorts, they were 1% high and 2% for 50 bond lengths, and 1% high and 13% for 53 coordination numbers. No formation energy or thermal conductivity was compared.", "properties": {"density": {"bar": "met", "least_change_taken_as_resolved": "12%"}, "Young's modulus": {"bar": "missed, with an error in a change of 21% (23% among films), against a bar of 11% and 64% for predicting no change", "least_change_taken_as_resolved": "26%"}, "refractive index": {"bar": "missed, with an error in a change of 4.1% among films, against a bar of 3.5% and 19% for predicting no change", "least_change_taken_as_resolved": "7%"}, "dielectric constant κ": {"bar": "missed, with an error in a change of 37% (45% among films), against a bar of 15% and 90% for predicting no change", "least_change_taken_as_resolved": "57%"}, "Tauc gap": {"bar": "missed, with an error in a change of 23%, against a bar of 9% and 39% for predicting no change", "least_change_taken_as_resolved": "26%"}, "mean bond length": {"bar": "missed, with an error in a change of 2.7% among films, against a bar of 2% and 22% for predicting no change", "least_change_taken_as_resolved": "4%"}, "mean coordination number": {"bar": "missed, with an error in a change of 13% (15% among films), against a bar of 10% and 69% for predicting no change", "least_change_taken_as_resolved": "17%"}}}, "atoms_in_the_cell": {"Hf": 23, "N": 22, "O": 43, "Si": 15}, "density_g_per_cm3": 6.707, "youngs_modulus_gpa": 125.242, "mean_coordination": 5.053, "mean_bond_length_angstrom": 1.979, "formation_energy_ev_per_atom": -2.684, "bulk_modulus_gpa": 88.622, "shear_modulus_gpa": 49.524, "failures": [], "structure_from_the_learned_potential": {"cubic_cell_side_angstrom": 11.118, "positions_angstrom": {"Hf": [[4.114, 4.337, 0.704], [6.02, 1.239, 2.121], [5.139, 9.17, 5.08], [2.715, 1.835, 2.975], [9.696, 7.474, 8.049], [9.955, 4.734, 2.416], [8.362, 0.028, 8.924], [8.886, 2.937, 11.068], [6.976, 6.108, 10.966], [8.355, 4.318, 8.034], [6.63, 9.262, 0.031], [4.856, 7.552, 8.284], [10.508, 9.988, 6.524], [6.528, 4.613, 2.776], [0.029, 2.138, 8.441], [5.399, 3.308, 8.834], [9.086, 6.347, 5.023], [5.021, 10.61, 7.926], [5.809, 1.602, 5.847], [2.842, 2.292, 7.003], [2.552, 5.443, 7.211], [8.086, 10.991, 3.812], [1.85, 8.213, 8.765]], "N": [[0.949, 5.03, 2.549], [6.066, 8.681, 7.016], [4.9, 10.969, 5.82], [4.655, 1.595, 7.823], [10.02, 0.5, 7.683], [7.091, 10.522, 1.938], [3.628, 9.179, 8.355], [6.495, 4.226, 7.194], [1.059, 3.941, 7.176], [9.666, 5.61, 6.94], [1.131, 7.265, 4.182], [8.538, 9.311, 8.005], [9.612, 2.978, 6.82], [9.527, 0.29, 2.335], [10.805, 4.829, 4.732], [6.826, 1.462, 3.955], [9.29, 8.201, 5.963], [4.15, 0.549, 2.437], [7.44, 1.075, 7.088], [3.464, 2.514, 5.016], [5.384, 4.604, 4.578], [8.673, 6.13, 9.528]], "O": [[1.622, 8.998, 10.499], [1.051, 0.804, 3.202], [2.555, 9.67, 1.745], [0.489, 10.883, 0.835], [0.047, 8.921, 8.103], [2.768, 0.276, 10.775], [3.033, 6.549, 8.825], [11.051, 9.449, 3.056], [5.744, 3.174, 1.656], [4.83, 9.086, 3.129], [3.666, 3.972, 7.929], [7.668, 1.491, 0.646], [6.388, 10.599, 9.434], [8.316, 4.854, 3.676], [7.325, 9.507, 4.989], [5.516, 5.736, 1.529], [1.558, 7.206, 6.766], [1.38, 1.094, 7.331], [2.54, 5.555, 0.392], [7.406, 3.304, 9.571], [10.816, 5.524, 0.422], [5.304, 4.93, 10.217], [4.144, 2.647, 10.473], [8.57, 10.271, 10.868], [4.819, 9.676, 0.583], [9.654, 1.505, 9.907], [4.651, 6.134, 6.725], [3.513, 3.91, 2.803], [0.866, 7.498, 1.497], [10.044, 3.02, 1.541], [7.455, 7.675, 0.867], [1.103, 9.583, 5.643], [1.594, 2.375, 9.679], [8.098, 4.735, 1.032], [9.866, 6.975, 3.092], [6.039, 7.651, 9.869], [2.436, 2.563, 1.08], [10.148, 3.993, 9.541], [0.157, 6.577, 9.193], [2.577, 5.13, 4.954], [9.489, 0.425, 5.236], [7.11, 6.393, 5.558], [3.419, 8.28, 5.364]], "Si": [[3.793, 4.072, 4.387], [5.94, 5.344, 6.025], [0.141, 7.866, 2.918], [2.683, 1.894, 10.736], [4.126, 9.982, 2.014], [1.88, 10.205, 0.364], [8.435, 0.063, 1.102], [10.264, 5.586, 9.988], [0.02, 10.96, 2.394], [7.707, 8.896, 6.538], [10.706, 4.285, 6.356], [1.138, 5.543, 4.125], [9.037, 1.359, 6.56], [1.193, 5.935, 1.16], [1.834, 8.168, 5.44]]}}, "structure_relaxed_by_dft": {"cubic_cell_side_angstrom": 11.099, "positions_angstrom": {"Hf": [[4.12, 4.314, 0.7], [5.996, 1.212, 2.051], [5.12, 9.132, 5.077], [2.7, 1.835, 2.982], [9.686, 7.486, 8.052], [9.954, 4.704, 2.446], [8.338, 0.066, 8.942], [8.884, 2.938, 11.062], [6.953, 6.092, 10.973], [8.339, 4.346, 8.04], [6.627, 9.239, 0.029], [4.854, 7.522, 8.279], [10.481, 10.01, 6.528], [6.544, 4.543, 2.768], [11.096, 2.136, 8.438], [5.394, 3.283, 8.812], [9.084, 6.352, 5.008], [5.016, 10.604, 7.909], [5.712, 1.612, 5.764], [2.785, 2.276, 7.026], [2.558, 5.429, 7.205], [8.045, 11.002, 3.814], [1.852, 8.201, 8.748]], "N": [[0.979, 4.999, 2.54], [6.06, 8.676, 7.022], [4.851, 10.943, 5.789], [4.613, 1.586, 7.806], [9.938, 0.542, 7.675], [7.086, 10.506, 1.934], [3.64, 9.158, 8.348], [6.482, 4.272, 7.212], [1.06, 3.923, 7.164], [9.674, 5.631, 6.927], [1.107, 7.238, 4.181], [8.55, 9.337, 7.976], [9.576, 3.002, 6.817], [9.509, 0.301, 2.347], [10.805, 4.787, 4.716], [6.775, 1.502, 3.896], [9.271, 8.212, 5.948], [4.118, 0.541, 2.443], [7.363, 1.128, 7.05], [3.493, 2.509, 5.034], [5.4, 4.591, 4.576], [8.667, 6.111, 9.524]], "O": [[1.583, 8.99, 10.474], [1.047, 0.808, 3.23], [2.549, 9.625, 1.74], [0.498, 10.888, 0.848], [0.062, 8.922, 8.075], [2.768, 0.264, 10.747], [3.042, 6.548, 8.808], [11.034, 9.429, 3.044], [5.749, 3.147, 1.585], [4.836, 9.056, 3.124], [3.677, 3.961, 7.905], [7.678, 1.462, 0.597], [6.383, 10.598, 9.429], [8.306, 4.846, 3.691], [7.297, 9.525, 4.994], [5.521, 5.694, 1.55], [1.552, 7.191, 6.763], [1.31, 1.061, 7.294], [2.545, 5.528, 0.363], [7.409, 3.284, 9.547], [10.799, 5.49, 0.435], [5.303, 4.917, 10.2], [4.16, 2.621, 10.454], [8.578, 10.223, 10.851], [4.819, 9.68, 0.581], [9.689, 1.488, 9.935], [4.63, 6.141, 6.687], [3.542, 3.884, 2.799], [0.877, 7.466, 1.49], [10.013, 2.985, 1.573], [7.43, 7.657, 0.901], [1.078, 9.574, 5.621], [1.658, 2.365, 9.584], [8.096, 4.714, 1.046], [9.853, 6.941, 3.066], [6.055, 7.631, 9.855], [2.424, 2.547, 1.07], [10.145, 3.98, 9.533], [0.168, 6.576, 9.192], [2.587, 5.116, 4.953], [9.444, 0.469, 5.223], [7.112, 6.411, 5.56], [3.392, 8.266, 5.341]], "Si": [[3.809, 4.064, 4.387], [5.937, 5.357, 6.015], [0.142, 7.844, 2.902], [2.692, 1.882, 10.705], [4.114, 9.954, 2.019], [1.873, 10.184, 0.366], [8.44, 0.042, 1.101], [10.257, 5.577, 9.981], [0.017, 10.952, 2.405], [7.697, 8.895, 6.526], [10.687, 4.284, 6.35], [1.148, 5.516, 4.115], [8.97, 1.396, 6.548], [1.206, 5.903, 1.151], [1.808, 8.153, 5.43]]}}, "run_times": ["melt and quench on the learned potential PET-MAD-S 1.6 (with VASP's single points, to correct its pressure), 6 runs (98 to 103 atoms): 6,558 to 11,355 s each on 4 vCPUs (AMD EPYC).", "r²SCAN+rVV10 relaxation in VASP, 6 runs (98 to 103 atoms): 319 to 749 s each on 16 vCPUs (AMD EPYC, Intel Xeon).", "r²SCAN response to a field in VASP, 4 runs (98 to 103 atoms): 1,096 to 2,413 s each on 16 vCPUs (AMD EPYC, Intel Xeon).", "r²SCAN+rVV10 force constants in VASP, 4 runs (98 to 103 atoms): 512 to 912 s each on 16 vCPUs (AMD EPYC, Intel Xeon).", "r²SCAN+rVV10 elastic constants in VASP, 6 runs (98 to 103 atoms): 798 to 2,750 s each on 16 vCPUs (AMD EPYC, Intel Xeon).", "HSE06 levels in VASP, 4 runs (98 to 103 atoms): 145 to 248 s each on 16 vCPUs (AMD EPYC, Intel Xeon).", "r²SCAN optical spectrum in VASP, 4 runs (98 to 103 atoms): 385 to 716 s each on 16 vCPUs (AMD EPYC, Intel Xeon)."]}